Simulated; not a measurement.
{"formula": "Ba2Au3Zn4Al", "space_group": "P-4m2", "property": "Bader charges", "method": {"name": "r²SCAN, with Bader's analysis of the density", "program": "our DFT code", "known_error": "In our tests on over 100 crystals, our DFT code's and VASP's mean charges of an element differed by 0.01 e in the median, and by about 0.3 e at most, in perchlorates, where our DFT code's match a calculation with all the electrons."}, "notes": ["Sites are numbered by element in the order of the structure's list, and are given only where an element's atoms differ by 0.05 e or more.", "A Bader charge is not an oxidation state: in a salt it's usually smaller, and in an alloy it also counts how the atoms share the space.", "Our own script averages the atoms' charges, and gives any maximum of the density on a bond between two like atoms of a non-metal or metalloid to those atoms.", "Electrons between the atoms, as in an electride, count as an atom's unless the density has a maximum there.", "The values leave out spin–orbit coupling."], "structure": {"cell": {"a": 4.528, "c": 10.991}, "sites": [["Ba", "2g", 0, 0.5, 0.2511], ["Au", "1a", 0, 0, 0], ["Au", "2g", 0, 0.5, 0.6264], ["Zn", "1c", 0.5, 0.5, 0.5], ["Zn", "1d", 0, 0, 0.5], ["Zn", "2g", 0, 0.5, 0.8748], ["Al", "1b", 0.5, 0.5, 0]], "relaxed_in": "r²SCAN", "starting_structure": "a calculated one from the Alexandria database"}, "values": {"mean_charges_e": {"Ba": 1.3, "Au": -1.04, "Zn": 0.01, "Al": 0.49}, "charges_of_unlike_sites_e": {"Au1": -0.99, "Au2": -1.07, "Zn1": 0.28, "Zn2": 0.26, "Zn3": -0.24}, "mean_basin_volumes_Å3": {"Ba": 25.9, "Au": 28.1, "Zn": 17.8, "Al": 17.9}}, "ground_state": {"method": "r²SCAN", "program": "our DFT code", "energy_above_hull_meV_per_atom": 60, "magnetic_order": "none"}, "run_times": {"this_property": ["Our DFT code, r²SCAN single point with Bader charges (10 atoms, 384 k-points): 33 s on 4 vCPUs (AMD EPYC)."]}}